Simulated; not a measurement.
{"material": "amorphous As₃₃Ge₃₂Se₃₅", "nominal_atomic_percent": {"As": 33.0, "Ge": 32.0, "Se": 35.0}, "how_its_cells_were_made": "A learned potential (a NEP) cooled 6 melts of about 100 atoms (starting temperature 1200 K) at 0.7 K/ps, under 0.3 GPa, and another, PET-MAD, annealed them. VASP, in r²SCAN+rVV10 without spin, then relaxed each glass's atoms and volume at 0 K. The melts were cooled under a load, which was chosen to bring six trial glasses near their measured densities. So fast a quench leaves more disorder than a real glass has, and the composition may really crystallise or unmix.", "cell": "Number 5 of 6. One cell's values scatter about the glass's.", "atoms_in_the_cell": {"As": 32, "Ge": 31, "Se": 34}, "structure": {"method": "A learned potential's quench, last relaxed in r²SCAN+rVV10 by our DFT code.", "cubic_cell_side_angstrom": 13.677, "positions_angstrom": {"As": [[6.46, 7.32, 4.04], [0.01, 0.13, 13.63], [4.72, 6.99, 2.38], [11.68, 3.13, 11.82], [5.57, 1.55, 8.51], [5.82, 4.99, 4.88], [0.6, 4.32, 8.71], [0.59, 7.63, 1.56], [8.79, 4.21, 13.52], [12.32, 4.47, 6.38], [12.66, 5.8, 2.06], [5.82, 5.05, 1.24], [11.3, 6.57, 0.12], [9.89, 0.54, 13.62], [7.55, 11.72, 2.6], [11.69, 1.91, 9.63], [4.09, 3.74, 11.67], [7.02, 5.84, 12.92], [2.34, 10.22, 8.43], [10.25, 6.94, 4.67], [4.26, 8.71, 8.61], [5.03, 1.48, 10.99], [5.93, 5.11, 10.8], [13.24, 7.86, 12.95], [2.44, 0.34, 0.47], [11.48, 12.23, 3.12], [0.22, 2.45, 12.74], [8.13, 4.78, 2.14], [8.03, 0.27, 3.58], [4.84, 5.61, 7.1], [10.06, 13.33, 4.83], [7.52, 4.31, 6.52]], "Ge": [[9.66, 12.17, 1.4], [7.17, 11.78, 6.44], [1.17, 9.6, 6.33], [12.46, 0.58, 2.05], [2.39, 12.83, 9.12], [2.35, 10.05, 12.49], [4.98, 9.0, 0.86], [2.62, 3.38, 9.72], [10.68, 5.37, 7.86], [4.04, 3.3, 7.71], [5.63, 8.39, 6.26], [7.46, 9.72, 13.42], [4.89, 7.38, 10.78], [8.69, 7.13, 2.79], [11.75, 11.99, 9.38], [2.37, 1.95, 2.3], [12.47, 8.77, 8.92], [5.95, 12.61, 0.87], [10.98, 4.62, 4.22], [0.15, 3.86, 1.1], [0.83, 9.48, 10.29], [2.59, 2.58, 5.85], [10.6, 8.5, 1.52], [0.91, 13.0, 7.04], [10.89, 2.33, 6.73], [2.6, 6.22, 6.39], [3.68, 12.39, 2.09], [8.82, 6.41, 6.55], [7.82, 1.92, 13.41], [12.96, 4.94, 10.68], [5.57, 10.42, 9.85]], "Se": [[9.37, 11.16, 5.74], [1.79, 1.24, 10.38], [2.51, 4.18, 1.45], [13.57, 11.68, 10.85], [7.29, 12.04, 12.58], [7.24, 11.83, 8.87], [3.77, 1.39, 4.13], [10.63, 2.06, 1.7], [7.42, 1.86, 11.06], [9.73, 3.34, 8.91], [1.8, 4.64, 4.87], [2.88, 10.14, 1.57], [6.81, 0.33, 5.63], [4.14, 13.55, 7.55], [0.49, 1.56, 6.32], [6.93, 8.77, 11.06], [5.85, 1.38, 0.91], [4.11, 11.49, 11.43], [0.82, 5.92, 12.21], [9.03, 3.14, 5.07], [1.29, 11.6, 5.04], [10.46, 10.01, 9.44], [10.3, 0.04, 10.21], [12.66, 8.58, 6.54], [11.38, 6.66, 9.9], [3.57, 7.81, 12.79], [1.54, 6.52, 8.54], [7.81, 8.31, 7.5], [5.38, 10.68, 5.44], [0.07, 2.33, 3.13], [12.74, 9.14, 2.62], [10.3, 10.31, 13.6], [2.52, 8.15, 4.98], [12.28, 12.37, 7.14]]}}, "density": {"method": "The volume that VASP's r²SCAN+rVV10 gave after the learned potential's quench.", "known_error": "It was about 4% under the measured density in 32 chalcogenide glasses and films.", "g_per_cm3": 4.76}, "thermal_conductivity": {"method": "Calculated by the harmonic theory of Allen and Feldman, in r²SCAN+rVV10 without spin, by our plane-wave PAW DFT code. That relaxed the cell's atoms again at its volume, to 0.003 eV/Å, and found its force constants by perturbation theory, at 300 eV and Γ. They were interpolated to 4×4×4 wavevectors. The long-ranged forces of the Born charges are left out in this cell, where the filled and empty levels at that k-point, which may be a defect's, lie within 0.5 eV, and the levels there are smeared by 0.05 eV. A mode's diffusivity sums its couplings to the others by the heat flux, and we gave that sum's delta function a Gaussian's standard deviation of 0.46 meV, which is four spacings of the lower half of the modes. The modes have Bose–Einstein statistics, and the structure is frozen at every temperature. Anharmonicity, the long free paths of sound waves, any electrons' heat and a film's interfaces are left out.", "known_error": "It usually reads low, and it failed its check on changes. For about 35 chalcogenide glasses and films at room temperature, it gave a median of about 0.75 of the measured value, and 0.6 to 1.15 for eight in ten. Most bulk selenides read about 0.7, as did Ge₂Sb₂Te₅, the best-measured film, while one laboratory's films and two Te-rich glasses mostly read high. It followed the changes among bulk Ge–Ga–Se glasses, but among like tellurides it did worse than assuming none. Other temperatures are unchecked, and many such glasses soften or crystallise below 600 K.", "at_300_k_w_per_m_k": 0.195, "along_x_y_and_z_at_300_k_w_per_m_k": [0.178, 0.219, 0.189], "by_temperature_w_per_m_k": {"100 K": 0.173, "150 K": 0.186, "200 K": 0.191, "250 K": 0.194, "300 K": 0.195, "400 K": 0.197, "500 K": 0.197, "600 K": 0.198}}, "run_times": ["r²SCAN+rVV10 relaxation, perturbation theory and Allen–Feldman sums in our DFT code (97 atoms): 787 s on 16 vCPUs (AMD EPYC)."]}